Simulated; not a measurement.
{"formula": "Ca8IrPd2", "space_group": "C2/m", "property": "relaxed structure and formation energy", "method": {"name": "r²SCAN", "program": "dft", "known_error": "On alloys and other crystals with few anions or none in our tests, it missed measured formation enthalpies by 0.05 eV per atom and volumes by 1.5% on average. Its competing phases and elements may have used any of our builds. Put on one zero, their energies agreed within 0.13 meV per atom in nine of ten, but about one magnetic run in fifty ended in another state."}, "notes": ["A learned potential took the relaxation's first steps, and DFT finished it. No distortion of lower symmetry was looked for, except any that an order of spins or orbitals brings, so the crystal may be unstable against one.", "The values with spin–orbit coupling rest on a further run, with no atom moved. All the others leave it out.", "The hull is built from a list of measured and predicted phases of these elements, in the same method. Most of those were relaxed by a learned potential and then loosely by DFT, which in a few left the potential's cell as it was.", "In our tests the cohesive energies of 22 transition metals missed by 0.4 eV per atom on average, and a compound carries its elements' errors in proportion.", "The states at the Fermi level are averaged over about 0.1 eV.", "A label such as Ca1 counts that element's sites, in the structure's order.", "The formation energy is relative to fcc Ca, fcc Ir and fcc Pd (ferromagnetic in r²SCAN, unlike the real metal; the moments lower that metal by about 10 meV per Pd atom).", "Our list of phases has no other structure of this formula, so none was compared."], "structure": {"cell": {"a": 18.521, "b": 5.001, "c": 7.043, "beta": 106.93}, "sites": [["Ca", "4i", 0.091, 0, 0.4232], ["Ca", "4i", 0.1623, 0, 0.9599], ["Ca", "4i", 0.29, 0, 0.6831], ["Ca", "4i", 0.4667, 0, 0.1908], ["Ir", "2a", 0, 0, 0], ["Pd", "4i", 0.3147, 0, 0.2933]], "relaxed_in": "r²SCAN", "before_relaxation": {"source": "a calculated one from the Alexandria database", "space_group": "C2/m", "cell": {"a": 18.552, "b": 5.019, "c": 7.075, "beta": 107.29}, "sites": [["Ca", "4i", 0.0915, 0, 0.4264], ["Ca", "4i", 0.1624, 0, 0.9615], ["Ca", "4i", 0.2903, 0, 0.6835], ["Ca", "4i", 0.4674, 0, 0.193], ["Ir", "2a", 0, 0, 0], ["Pd", "4i", 0.3152, 0, 0.2935]]}}, "values": {"formation_energy_eV_per_atom": -0.351, "energy_above_hull_meV_per_atom": 76, "cohesive_energy_eV_per_atom": 3.26, "band_gap_eV": 0.0, "states_at_fermi_level_per_eV_per_atom": 0.55, "unenhanced_sommerfeld_coefficient_mJ_per_K2_per_mol_of_atoms": 1.29, "density_g_per_cm3": 3.86, "volume_Å3_per_atom": 28.36, "magnetic_order": "none", "formation_energy_with_spin_orbit_eV_per_atom": -0.342, "band_gap_with_spin_orbit_eV": 0.0, "states_at_fermi_level_with_spin_orbit_per_eV_per_atom": 0.55, "dimensions_of_bonding": 3, "is_polar": false, "nearest_neighbours_Å": {"Ca–Pd": 2.91, "Ca–Ir": 2.97}, "neighbours": {"Ca1": "1 Ir at 2.97 Å, 2 Pd at 3.36 Å and 8 Ca at 3.47 to 3.86 Å", "Ca2": "1 Ir at 3.10 Å, 3 Pd (1 at 3.10 and 2 at 3.17 Å) and 7 Ca at 3.41 to 3.86 Å", "Ca3": "3 Pd (1 at 2.91 and 2 at 3.20 Å) and 8 Ca at 3.47 to 3.61 Å", "Ca4": "2 Ir at 2.99 Å, 1 Pd at 3.10 Å and 5 Ca (1 at 3.27, 2 at 3.41 and 2 at 3.47 Å)", "Ir": "8 Ca (2 at 2.97, 4 at 2.99 and 2 at 3.10 Å) [cube]", "Pd": "9 Ca at 2.91 to 3.36 Å"}, "lowest_mixture_of_other_formulas": [{"formula": "Ca5Pd2", "space_group": "C2/c", "share_of_atoms": 0.636, "formation_energy_eV_per_atom": -0.484, "structure_is_from": "the Materials Project"}, {"formula": "Ca3Ir", "space_group": "Pnma", "share_of_atoms": 0.364, "formation_energy_eV_per_atom": -0.327, "structure_is_from": "Alexandria"}], "energy_above_that_mixture_meV_per_atom": 76}, "notes_on_the_results": {"notes": ["No lower state came from starting with parallel or opposed spins."]}, "run_times": {"relaxation_and_ground_state": ["The learned potential PET-MAD, first guess at the structure, which DFT may not use (11 atoms): 7 s on 4 vCPUs (AMD EPYC).", "r²SCAN single point, 2 runs (11 atoms): 23 s (135 k-points, light settings) and 49 s (36 k-points, spin-polarised) on 4 vCPUs (Intel Xeon).", "r²SCAN single point, 9 runs (11 atoms): from 8 s to 55 s (both of those: 135 k-points, spin-polarised, light settings) on 16 vCPUs (Intel Xeon), summing to 3.2 min.", "r²SCAN relaxation (11 atoms, 144 k-points, 4 steps): 21 s on 16 vCPUs (Intel Xeon).", "r²SCAN single point with band energies (11 atoms, 196 k-points, bands at 233 k-points): 26 s on 16 vCPUs (Intel Xeon).", "r²SCAN single point with density of states (11 atoms, 72 k-points, 576-point k-mesh for the density of states): 12 s on 16 vCPUs (Intel Xeon).", "r²SCAN+SOC single point with density of states (11 atoms, 72 k-points, 576-point k-mesh for the density of states): 1.8 min on 16 vCPUs (Intel Xeon).", "Together these used 1.7 vCPU-hours."]}}